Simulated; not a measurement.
{"formula": "FrLaZnSe3", "space_group": "Cmcm", "property": "refractive index and optical absorption", "method": {"name": "r²SCAN+rVV10 by independent particles, moved to HSE06's gap, without excitons, local fields, phonons or spin–orbit coupling", "program": "dft", "known_error": "In our tests on 54 crystals with direct gaps over 1.2 eV, it missed the refractive index measured below the gap by 3% on average, while Abbe numbers were about a quarter too high, and absorption near the edge was often only half the measured."}, "notes": ["r²SCAN+rVV10 misplaces the f levels of La, so the transitions from or to them are unreliable.", "The onsets share the error of HSE06's gap. In our tests on 150 semiconductors to which it gave 1 to 4 eV, HSE06 missed the measured gap by 0.3 eV on average, and was up to about 1 eV too narrow in ionic ones.", "The remaining notes are on the crystal's structure and ground state.", "Nearly all the compounds of Fr from which the hull is built are copies of like elements' compounds, so a missing competing phase is likelier than usual.", "The gap in r²SCAN+rVV10 is typically 20 to 30% too narrow, by our tests.", "With spin–orbit coupling a gap in r²SCAN+rVV10 is usually too narrow, so it needn't be nearer the real one than the gap without."], "caution": "Some of these results are doubtful; see the notes after them.", "structure": {"cell": {"a": 4.314, "b": 16.018, "c": 11.452}, "sites": [["Fr", "4c", 0, 0.2609, 0.25], ["La", "4a", 0, 0, 0], ["Zn", "4c", 0, 0.5413, 0.25], ["Se", "4c", 0, 0.9485, 0.25], ["Se", "8f", 0, 0.3796, 0.5688]], "relaxed_in": "r²SCAN+rVV10", "starting_structure": "a guess, made by putting other elements into another crystal's structure, with its cell estimated from like compounds, by learned potentials and a fit to DFT's volumes"}, "values": {"refractive_index_at_long_wavelengths": 2.27, "electronic_permittivity": 5.17, "refractive_index_at_589_nm": 2.4, "refractive_index_at_589_nm_by_polarisation": {"along a": 2.44, "along b": 2.31, "along c": 2.45}, "birefringence_at_long_wavelengths": 0.111, "birefringence_at_589_nm": 0.14, "abbe_number": 12, "onset_of_direct_absorption_at_1_per_μm_eV": 3.14, "onset_above_band_gap_eV": 0.16, "onset_of_direct_absorption_at_10_per_μm_eV": 3.7, "direct_absorption_at_589_nm_per_μm": 0, "efficiency_of_an_ideal_solar_cell_0.5_μm_thick_by_direct_absorption_percent": 3.3}, "ground_state": {"method": "r²SCAN+rVV10", "program": "dft", "energy_above_hull_meV_per_atom": 0, "magnetic_order": "none"}, "notes_on_the_results": {"notes": ["Every transition is moved up by 0.49 eV, which makes the least direct gap 2.98 eV, as in HSE06. That is also its band gap.", "The transition across r²SCAN+rVV10's least direct gap, at Γ, is weak: its Kane energy 2|p|²/m is 0.86 eV, as a mean over polarisations (2.6 along a, 0.00 along b and 0.00 along c). The first transition at that point whose mean Kane energy is 1 eV or more lies 0.11 eV higher.", "The polarisations' onsets lie close together: their spread, from where one reaches 1 per μm to where all do, is 0.08 eV.", "Up to 10 eV, the mean ε₂, smoothed by 0.1 eV, has peaks of 6.4 at 4.5 eV, 8.4 at 5.2 eV and 7.3 at 6.7 eV.", "Sunlight (AM1.5G) offers 2.0 mA/cm² above the band gap of 2.98 eV, of which a film 500 nm thick on a mirror, with no reflection at its front, absorbs 1.4. With only the radiative loss of a perfect absorber with that gap, a film's efficiency would be 3.3%.", "Spin–orbit coupling, which is left out, narrows the least direct gap by 0.13 eV, and may move the onsets by as much."]}, "run_times": {"this_property": ["HSE06 single point with band energies (12 atoms, 24 k-points, bands at 4 k-points): 22 s on 32 vCPUs (Intel Xeon).", "r²SCAN+rVV10 single point with independent-particle optics, 2 runs (12 atoms, 81 k-points): 92 s (1 k-point for the optics, 48 empty bands) and 18 min (93 empty bands, k·p interpolation between the k-points) on 4 vCPUs (Intel Xeon).", "Together these used 92 vCPU-minutes."]}}